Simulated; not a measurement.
{"material": "amorphous Al₀.₈Ti₀.₂O₁.₆ on GaN", "family": "amorphous insulators on GaN and silicon carbide", "design": {"channel": "GaN", "host": "Al", "guest": "Ti", "share": 0.2, "nitrogen": 0}, "what": "one periodic stack of amorphous Al₀.₈Ti₀.₂O₁.₆ and GaN(0001), with two interfaces", "formula": "Al40Ga120Ti10H18N120O89", "method": "Quenched from the melt with the learned potential PET-MAD, and partly relaxed in r²SCAN with the channel's inner planes held. The barriers use this stack's line-up, HSE06 edges for the channel, and dielectric-dependent PBE0 edges for the vibrating glass. The channel is two mirrored halves, whose backs are capped with hydrogen and face each other across a gap.", "check_against_measurements": {"summary": "Barriers for holes were compared with 18 photoemission values from three groups, mostly of simple oxides on GaN. A change of insulator within one group's values was 0.63 eV off, against 1.03 eV for predicting no change, but among the metal oxides alone it was hardly better than predicting no change. Barriers for electrons failed the same check (1.6 eV off, no better than no change), and oxynitrides, the interface's own dipole and the other properties are unchecked.", "properties": {"barrier for holes": {"bar": "missed, with an error in a change of 0.63 eV, where 0.5 was allowed and predicting no change gives 1.03", "least_change_taken_as_resolved": "0.65 eV"}}, "failed": {"barrier for electrons": "an error in a change of 1.63 eV, against a bar of 0.50 and 1.60 for predicting no change"}}, "known_limit": "Against 12 measured cases on GaN and SiC, ten of this method's conduction edges were within about 0.8 eV, as often high as low. MgO's was about 3 eV too low, and that of an oxide of Al and Ti 1.5 eV too high. So a change in the barrier for electrons between insulators was no better than predicting none.", "caveats": ["By our own rule, a cell is partly crystallised if its cations' strongest Bragg peak is over half a perfect crystal's. Glassy ones have 0.15 to 0.4 of it, and some lie between.", "The hybrid's gaps of these glasses can miss those of real films by about 2 eV either way. Silica's is 9.9 eV against a measured 8.9 (Afanas'ev and Stesmans, 2000), and MgO's barriers on GaN are 2.3 eV for holes and 0.1 for electrons, against a measured 1.2 and 2.8 (Supardan and colleagues, 2019)."], "why_null": "On GaN, this method put the conduction edge about 3 eV too low for MgO, and 1.5 eV too high for an oxide of Al and Ti, so it gives no barrier for electrons for insulators like those.", "against_photoemission": "This very pair wasn't compared. In the check's Al₀.₆₄Ti₀.₃₆O₁.₆₈ on GaN, the insulator's conduction edge over the channel's valence edge is 1.55 eV above one group's measured value, and the barrier for holes is 0.66 eV above one group's measured value. This design may miss by another amount.", "quench_ps": 13.8, "partly_crystallised": false, "strongest_bragg_peak_of_the_cations": 0.228, "barriers_ev": {"electrons": null, "holes": 1.95}, "r2scan_gap_at_one_k_point_ev": 2.261, "largest_force_left_ev_angstrom": 0.087, "structure_from_learned_potential": {"lattice_angstrom": [[9.567, 5.524, 0.0], [-9.567, 5.524, 0.0], [0.0, 0.0, 47.913]], "sites_fractional": [["Ga", 0.0008, 0.5029, 0.5861], ["Ga", 0.17, 0.8359, 0.584], ["Ga", 0.0073, 0.0131, 0.5874], ["Ga", 0.175, 0.3407, 0.5887], ["Ga", 0.3362, 0.6734, 0.582], ["Ga", 0.3356, 0.1681, 0.5849], ["Ga", 0.5028, 0.5038, 0.5852], ["Ga", 0.6718, 0.8383, 0.5836], ["Ga", 0.5028, 0.0022, 0.5823], ["Ga", 0.6695, 0.3335, 0.5885], ["Ga", 0.8343, 0.6715, 0.5872], ["Ga", 0.8324, 0.1785, 0.5876], ["N", 0.1669, 0.6683, 0.5708], ["N", 0.3349, 0.0029, 0.5707], ["N", 0.1726, 0.1758, 0.5724], ["N", 0.3365, 0.5046, 0.5723], ["N", 0.5048, 0.8364, 0.5702], ["N", 0.5022, 0.3362, 0.5727], ["N", 0.6703, 0.6698, 0.572], ["N", 0.8385, 0.0108, 0.5738], ["N", 0.6652, 0.1705, 0.571], ["N", 0.8336, 0.503, 0.5734], ["N", 0.0018, 0.8406, 0.5739], ["N", 0.0082, 0.3392, 0.5739], ["Ga", 0.1658, 0.6663, 0.5307], ["Ga", 0.3335, 0.0007, 0.5307], ["Ga", 0.1676, 0.1684, 0.5318], ["Ga", 0.3331, 0.4991, 0.5315], ["Ga", 0.5008, 0.8338, 0.5302], ["Ga", 0.5009, 0.3333, 0.532], ["Ga", 0.6672, 0.6664, 0.5313], ["Ga", 0.8349, 0.0028, 0.5322], ["Ga", 0.6672, 0.1682, 0.5311], ["Ga", 0.8327, 0.4998, 0.5324], ["Ga", 0.9997, 0.8344, 0.5322], ["Ga", 0.0018, 0.3341, 0.5326], ["N", 0.0, 0.5, 0.518], ["N", 0.1667, 0.8333, 0.518], ["N", 0.0, 0.0, 0.518], ["N", 0.1667, 0.3333, 0.518], ["N", 0.3333, 0.6667, 0.518], ["N", 0.3333, 0.1667, 0.518], ["N", 0.5, 0.5, 0.518], ["N", 0.6667, 0.8333, 0.518], ["N", 0.5, 0.0, 0.518], ["N", 0.6667, 0.3333, 0.518], ["N", 0.8333, 0.6667, 0.518], ["N", 0.8333, 0.1667, 0.518], ["Ga", 0.0, 0.5, 0.4772], ["Ga", 0.1667, 0.8333, 0.4772], ["Ga", 0.0, 0.0, 0.4772], ["Ga", 0.1667, 0.3333, 0.4772], ["Ga", 0.3333, 0.6667, 0.4772], ["Ga", 0.3333, 0.1667, 0.4772], ["Ga", 0.5, 0.5, 0.4772], ["Ga", 0.6667, 0.8333, 0.4772], ["Ga", 0.5, 0.0, 0.4772], ["Ga", 0.6667, 0.3333, 0.4772], ["Ga", 0.8333, 0.6667, 0.4772], ["Ga", 0.8333, 0.1667, 0.4772], ["N", 0.1667, 0.6667, 0.4638], ["N", 0.3333, 1.0, 0.4638], ["N", 0.1667, 0.1667, 0.4638], ["N", 0.3333, 0.5, 0.4638], ["N", 0.5, 0.8333, 0.4638], ["N", 0.5, 0.3333, 0.4638], ["N", 0.6667, 0.6667, 0.4638], ["N", 0.8333, 1.0, 0.4638], ["N", 0.6667, 0.1667, 0.4638], ["N", 0.8333, 0.5, 0.4638], ["N", 0.0, 0.8333, 0.4638], ["N", 1.0, 0.3333, 0.4638], ["Ga", 0.1667, 0.6667, 0.423], ["Ga", 0.3333, 1.0, 0.423], ["Ga", 0.1667, 0.1667, 0.423], ["Ga", 0.3333, 0.5, 0.423], ["Ga", 0.5, 0.8333, 0.423], ["Ga", 0.5, 0.3333, 0.423], ["Ga", 0.6667, 0.6667, 0.423], ["Ga", 0.8333, 1.0, 0.423], ["Ga", 0.6667, 0.1667, 0.423], ["Ga", 0.8333, 0.5, 0.423], ["Ga", 0.0, 0.8333, 0.423], ["Ga", 1.0, 0.3333, 0.423], ["N", 0.0, 0.5, 0.4096], ["N", 0.1667, 0.8333, 0.4096], ["N", 0.0, 0.0, 0.4096], ["N", 0.1667, 0.3333, 0.4096], ["N", 0.3333, 0.6667, 0.4096], ["N", 0.3333, 0.1667, 0.4096], ["N", 0.5, 0.5, 0.4096], ["N", 0.6667, 0.8333, 0.4096], ["N", 0.5, 0.0, 0.4096], ["N", 0.6667, 0.3333, 0.4096], ["N", 0.8333, 0.6667, 0.4096], ["N", 0.8333, 0.1667, 0.4096], ["Ga", 0.0, 0.5, 0.3688], ["Ga", 0.1667, 0.8333, 0.3688], ["Ga", 0.0, 0.0, 0.3688], ["Ga", 0.1667, 0.3333, 0.3688], ["Ga", 0.3333, 0.6667, 0.3688], ["Ga", 0.3333, 0.1667, 0.3688], ["Ga", 0.5, 0.5, 0.3688], ["Ga", 0.6667, 0.8333, 0.3688], ["Ga", 0.5, 0.0, 0.3688], ["Ga", 0.6667, 0.3333, 0.3688], ["Ga", 0.8333, 0.6667, 0.3688], ["Ga", 0.8333, 0.1667, 0.3688], ["N", 0.1667, 0.6667, 0.3554], ["N", 0.3333, 1.0, 0.3554], ["N", 0.1667, 0.1667, 0.3554], ["N", 0.3333, 0.5, 0.3554], ["N", 0.5, 0.8333, 0.3554], ["N", 0.5, 0.3333, 0.3554], ["N", 0.6667, 0.6667, 0.3554], ["N", 0.8333, 1.0, 0.3554], ["N", 0.6667, 0.1667, 0.3554], ["N", 0.8333, 0.5, 0.3554], ["N", 0.0, 0.8333, 0.3554], ["N", 1.0, 0.3333, 0.3554], ["H", 0.3333, 1.0, 0.3341], ["H", 0.1667, 0.1667, 0.3341], ["H", 0.3333, 0.5, 0.3341], ["H", 0.5, 0.8333, 0.3341], ["H", 0.6667, 0.6667, 0.3341], ["H", 0.6667, 0.1667, 0.3341], ["H", 0.8333, 0.5, 0.3341], ["H", 0.0, 0.8333, 0.3341], ["H", 1.0, 0.3333, 0.3341], ["Ga", 0.9985, 0.4964, 0.9995], ["Ga", 0.1678, 0.8331, 0.0011], ["Ga", 0.9985, 0.9933, 0.999], ["Ga", 0.1652, 0.3325, 0.9984], ["Ga", 0.3329, 0.6625, 0.9981], ["Ga", 0.3341, 0.1659, 0.0007], ["Ga", 0.4968, 0.4909, 0.0013], ["Ga", 0.6629, 0.8224, 0.9999], ["Ga", 0.4968, 0.9949, 0.0009], ["Ga", 0.6668, 0.3261, 0.0015], ["Ga", 0.8275, 0.6593, 0.0004], ["Ga", 0.8289, 0.1568, 0.0008], ["N", 0.167, 0.665, 0.0129], ["N", 0.3329, 0.9982, 0.0143], ["N", 0.1634, 0.163, 0.0118], ["N", 0.3325, 0.4967, 0.0132], ["N", 0.4994, 0.8289, 0.0127], ["N", 0.5007, 0.3279, 0.0147], ["N", 0.6624, 0.659, 0.0142], ["N", 0.8322, 0.9913, 0.0131], ["N", 0.665, 0.1592, 0.0144], ["N", 0.8319, 0.4954, 0.0133], ["N", 0.9974, 0.8281, 0.0134], ["N", 0.9949, 0.3263, 0.0129], ["Ga", 0.1671, 0.6665, 0.0537], ["Ga", 0.3335, 0.0, 0.0545], ["Ga", 0.166, 0.1665, 0.0534], ["Ga", 0.3332, 0.4999, 0.0538], ["Ga", 0.4998, 0.8323, 0.0537], ["Ga", 0.5002, 0.3328, 0.0547], ["Ga", 0.6663, 0.6658, 0.0544], ["Ga", 0.8334, 0.9987, 0.054], ["Ga", 0.6666, 0.1657, 0.0546], ["Ga", 0.8336, 0.4997, 0.0541], ["Ga", 0.9997, 0.833, 0.0541], ["Ga", 0.9996, 0.3325, 0.0537], ["N", 0.0, 0.5, 0.0676], ["N", 0.1667, 0.8333, 0.0676], ["N", 0.0, 0.0, 0.0676], ["N", 0.1667, 0.3333, 0.0676], ["N", 0.3333, 0.6667, 0.0676], ["N", 0.3333, 0.1667, 0.0676], ["N", 0.5, 0.5, 0.0676], ["N", 0.6667, 0.8333, 0.0676], ["N", 0.5, 0.0, 0.0676], ["N", 0.6667, 0.3333, 0.0676], ["N", 0.8333, 0.6667, 0.0676], ["N", 0.8333, 0.1667, 0.0676], ["Ga", 0.0, 0.5, 0.1084], ["Ga", 0.1667, 0.8333, 0.1084], ["Ga", 0.0, 0.0, 0.1084], ["Ga", 0.1667, 0.3333, 0.1084], ["Ga", 0.3333, 0.6667, 0.1084], ["Ga", 0.3333, 0.1667, 0.1084], ["Ga", 0.5, 0.5, 0.1084], ["Ga", 0.6667, 0.8333, 0.1084], ["Ga", 0.5, 0.0, 0.1084], ["Ga", 0.6667, 0.3333, 0.1084], ["Ga", 0.8333, 0.6667, 0.1084], ["Ga", 0.8333, 0.1667, 0.1084], ["N", 0.1667, 0.6667, 0.1218], ["N", 0.3333, 1.0, 0.1218], ["N", 0.1667, 0.1667, 0.1218], ["N", 0.3333, 0.5, 0.1218], ["N", 0.5, 0.8333, 0.1218], ["N", 0.5, 0.3333, 0.1218], ["N", 0.6667, 0.6667, 0.1218], ["N", 0.8333, 1.0, 0.1218], ["N", 0.6667, 0.1667, 0.1218], ["N", 0.8333, 0.5, 0.1218], ["N", 0.0, 0.8333, 0.1218], ["N", 1.0, 0.3333, 0.1218], ["Ga", 0.1667, 0.6667, 0.1626], ["Ga", 0.3333, 1.0, 0.1626], ["Ga", 0.1667, 0.1667, 0.1626], ["Ga", 0.3333, 0.5, 0.1626], ["Ga", 0.5, 0.8333, 0.1626], ["Ga", 0.5, 0.3333, 0.1626], ["Ga", 0.6667, 0.6667, 0.1626], ["Ga", 0.8333, 1.0, 0.1626], ["Ga", 0.6667, 0.1667, 0.1626], ["Ga", 0.8333, 0.5, 0.1626], ["Ga", 0.0, 0.8333, 0.1626], ["Ga", 1.0, 0.3333, 0.1626], ["N", 0.0, 0.5, 0.176], ["N", 0.1667, 0.8333, 0.176], ["N", 0.0, 0.0, 0.176], ["N", 0.1667, 0.3333, 0.176], ["N", 0.3333, 0.6667, 0.176], ["N", 0.3333, 0.1667, 0.176], ["N", 0.5, 0.5, 0.176], ["N", 0.6667, 0.8333, 0.176], ["N", 0.5, 0.0, 0.176], ["N", 0.6667, 0.3333, 0.176], ["N", 0.8333, 0.6667, 0.176], ["N", 0.8333, 0.1667, 0.176], ["Ga", 0.0, 0.5, 0.2168], ["Ga", 0.1667, 0.8333, 0.2168], ["Ga", 0.0, 0.0, 0.2168], ["Ga", 0.1667, 0.3333, 0.2168], ["Ga", 0.3333, 0.6667, 0.2168], ["Ga", 0.3333, 0.1667, 0.2168], ["Ga", 0.5, 0.5, 0.2168], ["Ga", 0.6667, 0.8333, 0.2168], ["Ga", 0.5, 0.0, 0.2168], ["Ga", 0.6667, 0.3333, 0.2168], ["Ga", 0.8333, 0.6667, 0.2168], ["Ga", 0.8333, 0.1667, 0.2168], ["N", 0.1667, 0.6667, 0.2302], ["N", 0.3333, 1.0, 0.2302], ["N", 0.1667, 0.1667, 0.2302], ["N", 0.3333, 0.5, 0.2302], ["N", 0.5, 0.8333, 0.2302], ["N", 0.5, 0.3333, 0.2302], ["N", 0.6667, 0.6667, 0.2302], ["N", 0.8333, 1.0, 0.2302], ["N", 0.6667, 0.1667, 0.2302], ["N", 0.8333, 0.5, 0.2302], ["N", 0.0, 0.8333, 0.2302], ["N", 1.0, 0.3333, 0.2302], ["H", 0.3333, 1.0, 0.2515], ["H", 0.1667, 0.1667, 0.2515], ["H", 0.3333, 0.5, 0.2515], ["H", 0.5, 0.8333, 0.2515], ["H", 0.6667, 0.6667, 0.2515], ["H", 0.6667, 0.1667, 0.2515], ["H", 0.8333, 0.5, 0.2515], ["H", 0.0, 0.8333, 0.2515], ["H", 1.0, 0.3333, 0.2515], ["O", 0.4843, 0.0066, 0.9619], ["O", 0.8571, 0.0183, 0.8142], ["Al", 0.4281, 0.2386, 0.6974], ["Al", 0.9375, 0.5353, 0.7521], ["O", 0.6443, 0.5819, 0.7536], ["Al", 0.7767, 0.0596, 0.739], ["Al", 0.5106, 0.0327, 0.6892], ["O", 0.0387, 0.4243, 0.7067], ["O", 0.081, 0.9601, 0.8235], ["Al", 0.5429, 0.408, 0.6451], ["Al", 0.1776, 0.687, 0.6415], ["Al", 0.8692, 0.3086, 0.8954], ["O", 0.1294, 0.2741, 0.8375], ["Al", 0.9087, 0.5972, 0.6446], ["O", 0.9934, 0.9559, 0.8793], ["Al", 0.7403, 0.4789, 0.6933], ["Al", 0.4032, 0.7215, 0.9272], ["O", 0.2109, 0.8409, 0.6214], ["O", 0.8539, 0.4549, 0.8903], ["O", 0.5506, 0.9487, 0.8079], ["O", 0.1313, 0.7867, 0.8687], ["O", 0.3953, 0.3038, 0.6663], ["O", 0.8495, 0.1848, 0.8681], ["O", 0.0556, 0.7186, 0.6647], ["O", 0.1958, 0.7568, 0.7093], ["O", 0.6556, 0.8313, 0.6219], ["Al", 0.6504, 0.1411, 0.947], ["Ti", 0.6813, 0.7194, 0.6522], ["O", 0.6155, 0.2258, 0.8123], ["O", 0.57, 0.9379, 0.6675], ["Al", 0.3557, 0.1088, 0.7459], ["Al", 0.5291, 0.32, 0.9449], ["O", 0.1697, 0.8845, 0.9632], ["O", 0.7542, 0.1278, 0.7717], ["O", 0.8297, 0.4454, 0.6665], ["O", 0.9359, 0.1174, 0.7193], ["O", 0.1663, 0.3625, 0.9614], ["Al", 0.823, 0.5669, 0.9091], ["Al", 0.522, 0.065, 0.8306], ["O", 0.5167, 0.8901, 0.9128], ["O", 0.6713, 0.8793, 0.8652], ["O", 0.1985, 0.0278, 0.7703], ["O", 0.6671, 0.5515, 0.6691], ["O", 0.0679, 0.7198, 0.7579], ["O", 0.7756, 0.4129, 0.7702], ["O", 0.2999, 0.0881, 0.8676], ["Al", 0.7031, 0.9593, 0.7919], ["O", 0.774, 0.867, 0.6745], ["O", 0.6578, 0.0333, 0.7128], ["O", 0.6527, 0.7621, 0.7997], ["O", 0.834, 0.6758, 0.9622], ["O", 0.2818, 0.1924, 0.7221], ["Al", 0.9942, 0.8123, 0.9494], ["O", 0.0651, 0.9194, 0.7203], ["O", 0.6582, 0.2917, 0.9632], ["O", 0.765, 0.6975, 0.904], ["O", 0.365, 0.9385, 0.7573], ["Al", 0.2931, 0.372, 0.8216], ["Al", 0.8969, 0.878, 0.8146], ["O", 0.4792, 0.1708, 0.9209], ["O", 0.285, 0.7102, 0.7839], ["O", 0.2204, 0.3655, 0.6282], ["O", 0.9647, 0.9609, 0.9588], ["O", 0.6728, 0.8035, 0.9609], ["O", 0.1569, 0.026, 0.674], ["O", 0.7925, 0.9591, 0.9112], ["Al", 0.1583, 0.7508, 0.9033], ["O", 0.3212, 0.1331, 0.6236], ["O", 0.2692, 0.4294, 0.789], ["O", 0.9982, 0.7134, 0.92], ["O", 0.496, 0.2673, 0.764], ["Ti", 0.6576, 0.9982, 0.8904], ["Al", 0.5253, 0.3131, 0.7998], ["Al", 0.2414, 0.0635, 0.8058], ["Ti", 0.2151, 0.5299, 0.7697], ["O", 0.5856, 0.3716, 0.7122], ["O", 0.7201, 0.899, 0.7569], ["Al", 0.1805, 0.5875, 0.7008], ["Ti", 0.6271, 0.6215, 0.9381], ["Ti", 0.1844, 0.174, 0.6478], ["O", 0.0217, 0.563, 0.623], ["O", 0.5214, 0.4694, 0.9636], ["O", 0.3486, 0.9893, 0.8149], ["O", 0.4954, 0.5123, 0.6243], ["Al", 0.6488, 0.4304, 0.7466], ["O", 0.5288, 0.051, 0.8669], ["O", 0.6499, 0.4671, 0.9237], ["O", 0.1132, 0.2221, 0.6805], ["O", 0.9022, 0.8263, 0.7784], ["O", 0.328, 0.6626, 0.9604], ["O", 0.0214, 0.3579, 0.9139], ["O", 0.0085, 0.5017, 0.9617], ["Al", 0.72, 0.7442, 0.7663], ["O", 0.3622, 0.1785, 0.9626], ["O", 0.8005, 0.7554, 0.8425], ["Al", 0.737, 0.005, 0.6817], ["Ti", 0.1302, 0.9424, 0.8614], ["O", 0.4345, 0.5216, 0.8378], ["Al", 0.0498, 0.8714, 0.7557], ["O", 0.0451, 0.0749, 0.6244], ["Al", 0.3859, 0.8873, 0.7909], ["O", 0.7771, 0.0977, 0.9631], ["O", 0.4273, 0.0896, 0.7138], ["Al", 0.7746, 0.2773, 0.7903], ["O", 0.0322, 0.4587, 0.7659], ["Al", 0.7431, 0.2682, 0.6513], ["Al", 0.1585, 0.8688, 0.6868], ["O", 0.8103, 0.2539, 0.6192], ["Al", 0.3405, 0.0206, 0.946], ["O", 0.6416, 0.3535, 0.6258], ["Al", 0.3521, 0.9983, 0.6357], ["O", 0.2309, 0.6473, 0.9126], ["O", 0.4932, 0.6289, 0.9206], ["O", 0.6241, 0.488, 0.8103], ["O", 0.8254, 0.6779, 0.6264], ["O", 0.2843, 0.9277, 0.913], ["Al", 0.4112, 0.067, 0.8908], ["O", 0.8995, 0.3012, 0.8151], ["O", 0.2757, 0.6193, 0.7344], ["Ti", 0.8047, 0.846, 0.8814], ["O", 0.2293, 0.5896, 0.6655], ["Ti", 0.6122, 0.6232, 0.8268], ["Ti", 0.9434, 0.1975, 0.8356], ["Al", 0.8107, 0.9669, 0.9477], ["Al", 0.2448, 0.7655, 0.7448], ["Al", 0.5102, 0.8363, 0.6376], ["O", 0.5808, 0.1915, 0.67], ["O", 0.7209, 0.1679, 0.9133], ["O", 0.499, 0.6759, 0.6603], ["Al", 0.9858, 0.2612, 0.6935], ["O", 0.836, 0.1848, 0.6717], ["O", 0.4888, 0.9766, 0.6206], ["O", 0.3335, 0.9329, 0.6699], ["O", 0.3433, 0.6859, 0.6218], ["Ti", 0.1272, 0.4753, 0.9404], ["Al", 0.3436, 0.5404, 0.6425], ["O", 0.3504, 0.2447, 0.8132], ["O", 0.8349, 0.5367, 0.7244], ["Al", 0.1116, 0.093, 0.7058]]}, "structure_after_r2scan": {"lattice_angstrom": [[9.567, 5.524, 0.0], [-9.567, 5.524, 0.0], [0.0, 0.0, 47.913]], "sites_fractional": [["Ga", 0.0011, 0.5029, 0.5865], ["Ga", 0.1685, 0.8346, 0.584], ["Ga", 0.0058, 0.0107, 0.587], ["Ga", 0.1736, 0.3385, 0.5883], ["Ga", 0.335, 0.6722, 0.5823], ["Ga", 0.335, 0.1663, 0.5846], ["Ga", 0.5017, 0.5026, 0.5852], ["Ga", 0.6709, 0.8363, 0.5837], ["Ga", 0.5012, 0.0006, 0.5823], ["Ga", 0.668, 0.3313, 0.5888], ["Ga", 0.8332, 0.6691, 0.5874], ["Ga", 0.8298, 0.1774, 0.5879], ["N", 0.1664, 0.6675, 0.5709], ["N", 0.3336, 0.0013, 0.5706], ["N", 0.1717, 0.1742, 0.5724], ["N", 0.335, 0.5032, 0.5724], ["N", 0.5039, 0.8348, 0.5704], ["N", 0.5013, 0.3352, 0.5728], ["N", 0.6695, 0.6683, 0.572], ["N", 0.8374, 0.0098, 0.574], ["N", 0.6634, 0.169, 0.5709], ["N", 0.8329, 0.5011, 0.5737], ["N", 0.0001, 0.8387, 0.5738], ["N", 0.0065, 0.3377, 0.5742], ["Ga", 0.1659, 0.6663, 0.5308], ["Ga", 0.3334, 0.0005, 0.5306], ["Ga", 0.1676, 0.1683, 0.5318], ["Ga", 0.333, 0.4991, 0.5315], ["Ga", 0.5007, 0.8337, 0.5303], ["Ga", 0.5009, 0.3333, 0.5321], ["Ga", 0.6673, 0.6663, 0.5314], ["Ga", 0.8346, 0.0027, 0.5323], ["Ga", 0.6668, 0.168, 0.5311], ["Ga", 0.8326, 0.4996, 0.5325], ["Ga", 0.9993, 0.834, 0.5322], ["Ga", 0.0015, 0.3341, 0.5327], ["N", 0.0, 0.5, 0.518], ["N", 0.1667, 0.8333, 0.518], ["N", 0.0, 0.0, 0.518], ["N", 0.1667, 0.3333, 0.518], ["N", 0.3333, 0.6667, 0.518], ["N", 0.3333, 0.1667, 0.518], ["N", 0.5, 0.5, 0.518], ["N", 0.6667, 0.8333, 0.518], ["N", 0.5, 0.0, 0.518], ["N", 0.6667, 0.3333, 0.518], ["N", 0.8333, 0.6667, 0.518], ["N", 0.8333, 0.1667, 0.518], ["Ga", 0.0, 0.5, 0.4772], ["Ga", 0.1667, 0.8333, 0.4772], ["Ga", 0.0, 0.0, 0.4772], ["Ga", 0.1667, 0.3333, 0.4772], ["Ga", 0.3333, 0.6667, 0.4772], ["Ga", 0.3333, 0.1667, 0.4772], ["Ga", 0.5, 0.5, 0.4772], ["Ga", 0.6667, 0.8333, 0.4772], ["Ga", 0.5, 0.0, 0.4772], ["Ga", 0.6667, 0.3333, 0.4772], ["Ga", 0.8333, 0.6667, 0.4772], ["Ga", 0.8333, 0.1667, 0.4772], ["N", 0.1667, 0.6667, 0.4638], ["N", 0.3333, 1.0, 0.4638], ["N", 0.1667, 0.1667, 0.4638], ["N", 0.3333, 0.5, 0.4638], ["N", 0.5, 0.8333, 0.4638], ["N", 0.5, 0.3333, 0.4638], ["N", 0.6667, 0.6667, 0.4638], ["N", 0.8333, 1.0, 0.4638], ["N", 0.6667, 0.1667, 0.4638], ["N", 0.8333, 0.5, 0.4638], ["N", 0.0, 0.8333, 0.4638], ["N", 1.0, 0.3333, 0.4638], ["Ga", 0.1667, 0.6667, 0.423], ["Ga", 0.3333, 1.0, 0.423], ["Ga", 0.1667, 0.1667, 0.423], ["Ga", 0.3333, 0.5, 0.423], ["Ga", 0.5, 0.8333, 0.423], ["Ga", 0.5, 0.3333, 0.423], ["Ga", 0.6667, 0.6667, 0.423], ["Ga", 0.8333, 1.0, 0.423], ["Ga", 0.6667, 0.1667, 0.423], ["Ga", 0.8333, 0.5, 0.423], ["Ga", 0.0, 0.8333, 0.423], ["Ga", 1.0, 0.3333, 0.423], ["N", 0.0, 0.5, 0.4096], ["N", 0.1667, 0.8333, 0.4096], ["N", 0.0, 0.0, 0.4096], ["N", 0.1667, 0.3333, 0.4096], ["N", 0.3333, 0.6667, 0.4096], ["N", 0.3333, 0.1667, 0.4096], ["N", 0.5, 0.5, 0.4096], ["N", 0.6667, 0.8333, 0.4096], ["N", 0.5, 0.0, 0.4096], ["N", 0.6667, 0.3333, 0.4096], ["N", 0.8333, 0.6667, 0.4096], ["N", 0.8333, 0.1667, 0.4096], ["Ga", 0.0, 0.5, 0.3688], ["Ga", 0.1667, 0.8333, 0.3688], ["Ga", 0.0, 0.0, 0.3688], ["Ga", 0.1667, 0.3333, 0.3688], ["Ga", 0.3333, 0.6667, 0.3688], ["Ga", 0.3333, 0.1667, 0.3688], ["Ga", 0.5, 0.5, 0.3688], ["Ga", 0.6667, 0.8333, 0.3688], ["Ga", 0.5, 0.0, 0.3688], ["Ga", 0.6667, 0.3333, 0.3688], ["Ga", 0.8333, 0.6667, 0.3688], ["Ga", 0.8333, 0.1667, 0.3688], ["N", 0.1667, 0.6667, 0.3554], ["N", 0.3333, 1.0, 0.3554], ["N", 0.1667, 0.1667, 0.3554], ["N", 0.3333, 0.5, 0.3554], ["N", 0.5, 0.8333, 0.3554], ["N", 0.5, 0.3333, 0.3554], ["N", 0.6667, 0.6667, 0.3554], ["N", 0.8333, 1.0, 0.3554], ["N", 0.6667, 0.1667, 0.3554], ["N", 0.8333, 0.5, 0.3554], ["N", 0.0, 0.8333, 0.3554], ["N", 1.0, 0.3333, 0.3554], ["H", 0.3333, 1.0, 0.3341], ["H", 0.1667, 0.1667, 0.3341], ["H", 0.3333, 0.5, 0.3341], ["H", 0.5, 0.8333, 0.3341], ["H", 0.6667, 0.6667, 0.3341], ["H", 0.6667, 0.1667, 0.3341], ["H", 0.8333, 0.5, 0.3341], ["H", 0.0, 0.8333, 0.3341], ["H", 1.0, 0.3333, 0.3341], ["Ga", 0.9989, 0.4983, 0.9992], ["Ga", 0.168, 0.8351, 0.001], ["Ga", 0.9985, 0.9954, 0.999], ["Ga", 0.1653, 0.3348, 0.9983], ["Ga", 0.3328, 0.6641, 0.9982], ["Ga", 0.334, 0.1678, 0.0007], ["Ga", 0.4969, 0.4929, 0.0012], ["Ga", 0.6629, 0.8242, 0.9998], ["Ga", 0.4966, 0.9968, 0.0008], ["Ga", 0.6665, 0.3281, 0.0014], ["Ga", 0.8278, 0.661, 0.0002], ["Ga", 0.8291, 0.1587, 0.0009], ["N", 0.1672, 0.6668, 0.0128], ["N", 0.3331, 0.0001, 0.0142], ["N", 0.1634, 0.165, 0.0118], ["N", 0.3327, 0.4985, 0.0131], ["N", 0.4996, 0.8309, 0.0125], ["N", 0.5009, 0.33, 0.0147], ["N", 0.6629, 0.661, 0.014], ["N", 0.832, 0.9929, 0.013], ["N", 0.6651, 0.1611, 0.0142], ["N", 0.8321, 0.497, 0.0132], ["N", 0.9975, 0.83, 0.0133], ["N", 0.9952, 0.3284, 0.0128], ["Ga", 0.1671, 0.6667, 0.0537], ["Ga", 0.3335, 0.0002, 0.0546], ["Ga", 0.1659, 0.1668, 0.0534], ["Ga", 0.3332, 0.5001, 0.0538], ["Ga", 0.4997, 0.8326, 0.0537], ["Ga", 0.5003, 0.3331, 0.0547], ["Ga", 0.6662, 0.666, 0.0544], ["Ga", 0.8333, 0.9989, 0.054], ["Ga", 0.6665, 0.1659, 0.0546], ["Ga", 0.8336, 0.4999, 0.054], ["Ga", 0.9996, 0.8331, 0.0541], ["Ga", 0.9996, 0.3329, 0.0537], ["N", 0.0, 0.5, 0.0676], ["N", 0.1667, 0.8333, 0.0676], ["N", 0.0, 0.0, 0.0676], ["N", 0.1667, 0.3333, 0.0676], ["N", 0.3333, 0.6667, 0.0676], ["N", 0.3333, 0.1667, 0.0676], ["N", 0.5, 0.5, 0.0676], ["N", 0.6667, 0.8333, 0.0676], ["N", 0.5, 0.0, 0.0676], ["N", 0.6667, 0.3333, 0.0676], ["N", 0.8333, 0.6667, 0.0676], ["N", 0.8333, 0.1667, 0.0676], ["Ga", 0.0, 0.5, 0.1084], ["Ga", 0.1667, 0.8333, 0.1084], ["Ga", 0.0, 0.0, 0.1084], ["Ga", 0.1667, 0.3333, 0.1084], ["Ga", 0.3333, 0.6667, 0.1084], ["Ga", 0.3333, 0.1667, 0.1084], ["Ga", 0.5, 0.5, 0.1084], ["Ga", 0.6667, 0.8333, 0.1084], ["Ga", 0.5, 0.0, 0.1084], ["Ga", 0.6667, 0.3333, 0.1084], ["Ga", 0.8333, 0.6667, 0.1084], ["Ga", 0.8333, 0.1667, 0.1084], ["N", 0.1667, 0.6667, 0.1218], ["N", 0.3333, 1.0, 0.1218], ["N", 0.1667, 0.1667, 0.1218], ["N", 0.3333, 0.5, 0.1218], ["N", 0.5, 0.8333, 0.1218], ["N", 0.5, 0.3333, 0.1218], ["N", 0.6667, 0.6667, 0.1218], ["N", 0.8333, 1.0, 0.1218], ["N", 0.6667, 0.1667, 0.1218], ["N", 0.8333, 0.5, 0.1218], ["N", 0.0, 0.8333, 0.1218], ["N", 1.0, 0.3333, 0.1218], ["Ga", 0.1667, 0.6667, 0.1626], ["Ga", 0.3333, 1.0, 0.1626], ["Ga", 0.1667, 0.1667, 0.1626], ["Ga", 0.3333, 0.5, 0.1626], ["Ga", 0.5, 0.8333, 0.1626], ["Ga", 0.5, 0.3333, 0.1626], ["Ga", 0.6667, 0.6667, 0.1626], ["Ga", 0.8333, 1.0, 0.1626], ["Ga", 0.6667, 0.1667, 0.1626], ["Ga", 0.8333, 0.5, 0.1626], ["Ga", 0.0, 0.8333, 0.1626], ["Ga", 1.0, 0.3333, 0.1626], ["N", 0.0, 0.5, 0.176], ["N", 0.1667, 0.8333, 0.176], ["N", 0.0, 0.0, 0.176], ["N", 0.1667, 0.3333, 0.176], ["N", 0.3333, 0.6667, 0.176], ["N", 0.3333, 0.1667, 0.176], ["N", 0.5, 0.5, 0.176], ["N", 0.6667, 0.8333, 0.176], ["N", 0.5, 0.0, 0.176], ["N", 0.6667, 0.3333, 0.176], ["N", 0.8333, 0.6667, 0.176], ["N", 0.8333, 0.1667, 0.176], ["Ga", 0.0, 0.5, 0.2168], ["Ga", 0.1667, 0.8333, 0.2168], ["Ga", 0.0, 0.0, 0.2168], ["Ga", 0.1667, 0.3333, 0.2168], ["Ga", 0.3333, 0.6667, 0.2168], ["Ga", 0.3333, 0.1667, 0.2168], ["Ga", 0.5, 0.5, 0.2168], ["Ga", 0.6667, 0.8333, 0.2168], ["Ga", 0.5, 0.0, 0.2168], ["Ga", 0.6667, 0.3333, 0.2168], ["Ga", 0.8333, 0.6667, 0.2168], ["Ga", 0.8333, 0.1667, 0.2168], ["N", 0.1667, 0.6667, 0.2302], ["N", 0.3333, 1.0, 0.2302], ["N", 0.1667, 0.1667, 0.2302], ["N", 0.3333, 0.5, 0.2302], ["N", 0.5, 0.8333, 0.2302], ["N", 0.5, 0.3333, 0.2302], ["N", 0.6667, 0.6667, 0.2302], ["N", 0.8333, 1.0, 0.2302], ["N", 0.6667, 0.1667, 0.2302], ["N", 0.8333, 0.5, 0.2302], ["N", 0.0, 0.8333, 0.2302], ["N", 1.0, 0.3333, 0.2302], ["H", 0.3333, 1.0, 0.2515], ["H", 0.1667, 0.1667, 0.2515], ["H", 0.3333, 0.5, 0.2515], ["H", 0.5, 0.8333, 0.2515], ["H", 0.6667, 0.6667, 0.2515], ["H", 0.6667, 0.1667, 0.2515], ["H", 0.8333, 0.5, 0.2515], ["H", 0.0, 0.8333, 0.2515], ["H", 1.0, 0.3333, 0.2515], ["O", 0.4849, 0.0118, 0.9618], ["O", 0.8462, 0.011, 0.8145], ["Al", 0.4339, 0.2209, 0.6941], ["Al", 0.9301, 0.5327, 0.7529], ["O", 0.6359, 0.5715, 0.7533], ["Al", 0.7391, 0.0409, 0.74], ["Al", 0.4942, 0.0061, 0.6887], ["O", 0.0412, 0.4099, 0.7065], ["O", 0.073, 0.9556, 0.8226], ["Al", 0.5398, 0.409, 0.6452], ["Al", 0.1806, 0.6907, 0.6428], ["Al", 0.8684, 0.313, 0.8954], ["O", 0.1206, 0.2664, 0.8371], ["Al", 0.9059, 0.5877, 0.6446], ["O", 0.9889, 0.96, 0.8781], ["Al", 0.7379, 0.4774, 0.6936], ["Al", 0.4021, 0.7243, 0.9272], ["O", 0.2056, 0.8389, 0.6213], ["O", 0.8531, 0.4596, 0.8907], ["O", 0.5377, 0.9376, 0.8095], ["O", 0.1301, 0.7902, 0.8686], ["O", 0.3925, 0.303, 0.6661], ["O", 0.8457, 0.1879, 0.8682], ["O", 0.0482, 0.7101, 0.6652], ["O", 0.188, 0.743, 0.7101], ["O", 0.6528, 0.8251, 0.6219], ["Al", 0.6518, 0.1453, 0.9473], ["Ti", 0.6792, 0.7183, 0.653], ["O", 0.6058, 0.2186, 0.8125], ["O", 0.5777, 0.9387, 0.6664], ["Al", 0.3516, 0.1002, 0.7449], ["Al", 0.5277, 0.3237, 0.9447], ["O", 0.1701, 0.8882, 0.9632], ["O", 0.7332, 0.115, 0.7727], ["O", 0.8175, 0.4347, 0.6665], ["O", 0.8811, 0.094, 0.7168], ["O", 0.1657, 0.365, 0.9612], ["Al", 0.8232, 0.5717, 0.9098], ["Al", 0.5118, 0.059, 0.831], ["O", 0.5163, 0.8931, 0.9132], ["O", 0.6718, 0.8865, 0.8652], ["O", 0.1912, 0.023, 0.769], ["O", 0.6616, 0.5482, 0.6699], ["O", 0.0601, 0.7164, 0.7582], ["O", 0.7677, 0.405, 0.7701], ["O", 0.2943, 0.0909, 0.8675], ["Al", 0.689, 0.9476, 0.7932], ["O", 0.7703, 0.8626, 0.6755], ["O", 0.6194, 0.0061, 0.7138], ["O", 0.6463, 0.7512, 0.8008], ["O", 0.8347, 0.6785, 0.962], ["O", 0.2902, 0.1915, 0.7208], ["Al", 0.9948, 0.8165, 0.9494], ["O", 0.0654, 0.914, 0.7188], ["O", 0.6574, 0.2955, 0.963], ["O", 0.7647, 0.7026, 0.9048], ["O", 0.3578, 0.9307, 0.7581], ["Al", 0.2857, 0.3649, 0.8217], ["Al", 0.8878, 0.8719, 0.8144], ["O", 0.4752, 0.1759, 0.9205], ["O", 0.2732, 0.7022, 0.7844], ["O", 0.2181, 0.3584, 0.6285], ["O", 0.964, 0.9635, 0.9588], ["O", 0.6727, 0.8065, 0.9607], ["O", 0.1817, 0.0234, 0.6725], ["O", 0.792, 0.9642, 0.9112], ["Al", 0.1578, 0.7553, 0.9032], ["O", 0.3184, 0.1294, 0.6233], ["O", 0.264, 0.4223, 0.789], ["O", 0.9986, 0.7189, 0.9199], ["O", 0.4905, 0.2575, 0.7636], ["Ti", 0.6566, 0.0029, 0.8908], ["Al", 0.5168, 0.3058, 0.7993], ["Al", 0.2324, 0.0579, 0.8045], ["Ti", 0.2083, 0.5228, 0.77], ["O", 0.5867, 0.3531, 0.7115], ["O", 0.6956, 0.884, 0.758], ["Al", 0.1782, 0.5757, 0.7015], ["Ti", 0.6261, 0.6255, 0.938], ["Ti", 0.1861, 0.1732, 0.6466], ["O", 0.0245, 0.5607, 0.6235], ["O", 0.5211, 0.4731, 0.9634], ["O", 0.3385, 0.9842, 0.8151], ["O", 0.4909, 0.5099, 0.6241], ["Al", 0.641, 0.4198, 0.746], ["O", 0.523, 0.0515, 0.8673], ["O", 0.6486, 0.471, 0.9235], ["O", 0.0932, 0.1924, 0.681], ["O", 0.8926, 0.823, 0.7776], ["O", 0.3287, 0.6651, 0.9604], ["O", 0.022, 0.3622, 0.9136], ["O", 0.0093, 0.5064, 0.9614], ["Al", 0.7068, 0.7335, 0.7665], ["O", 0.3617, 0.1817, 0.9628], ["O", 0.7953, 0.7521, 0.843], ["Al", 0.7351, 0.0019, 0.6853], ["Ti", 0.1263, 0.9443, 0.8607], ["O", 0.428, 0.5127, 0.8383], ["Al", 0.0416, 0.8668, 0.7549], ["O", 0.0456, 0.0687, 0.6243], ["Al", 0.3747, 0.8787, 0.7918], ["O", 0.7779, 0.1011, 0.963], ["O", 0.4033, 0.0604, 0.712], ["Al", 0.7623, 0.2685, 0.7905], ["O", 0.0266, 0.4563, 0.7655], ["Al", 0.7261, 0.2557, 0.6513], ["Al", 0.1585, 0.8561, 0.6871], ["O", 0.8005, 0.248, 0.6194], ["Al", 0.3405, 0.0253, 0.9459], ["O", 0.6322, 0.3454, 0.6262], ["Al", 0.3478, 0.9938, 0.6364], ["O", 0.2305, 0.6519, 0.9125], ["O", 0.4917, 0.6316, 0.9202], ["O", 0.6188, 0.4803, 0.8102], ["O", 0.8216, 0.6679, 0.6265], ["O", 0.2831, 0.9317, 0.9131], ["Al", 0.4066, 0.0714, 0.8907], ["O", 0.8915, 0.2929, 0.8143], ["O", 0.2729, 0.6116, 0.7352], ["Ti", 0.8019, 0.8486, 0.8812], ["O", 0.2269, 0.5834, 0.666], ["Ti", 0.606, 0.6124, 0.8277], ["Ti", 0.9351, 0.1918, 0.8355], ["Al", 0.8104, 0.9698, 0.9475], ["Al", 0.2375, 0.7567, 0.7457], ["Al", 0.5095, 0.8341, 0.6375], ["O", 0.5504, 0.1687, 0.669], ["O", 0.7199, 0.1735, 0.9135], ["O", 0.4967, 0.6729, 0.6607], ["Al", 0.9708, 0.2446, 0.6935], ["O", 0.8192, 0.1803, 0.6723], ["O", 0.4842, 0.9727, 0.6204], ["O", 0.3243, 0.8948, 0.6678], ["O", 0.342, 0.683, 0.622], ["Ti", 0.1272, 0.4781, 0.9402], ["Al", 0.3408, 0.5379, 0.6431], ["O", 0.3421, 0.2383, 0.8124], ["O", 0.8315, 0.5349, 0.7245], ["Al", 0.1329, 0.0849, 0.703]]}, "definitions": "The barrier for holes is the channel's valence edge less the insulator's, and that for electrons is the insulator's conduction edge less the channel's. By our own rule, the glass's valence edge passes over one filled level for every 20 anions, which in oxides usually puts it 0.2 to 0.7 eV under the highest, and with nitrogen can put it further. Its conduction edge passes over up to as many empty levels that are spread over fewer than ten atoms.", "run_times": ["r²SCAN and HSE06 on the channel's crystal (4 atoms): 11 s on 16 vCPUs (Intel Xeon).", "melt, quench and vibrations of the glass with PET-MAD, 6 runs (117 atoms): 1,139 to 1,204 s each on 4 vCPUs (Intel Xeon).", "r²SCAN relaxation of the glass in the DFT code, 6 runs (117 atoms): 172 to 680 s each on 16 vCPUs (AMD EPYC, Intel Xeon).", "levels of the glass in the DFT code, once with HSE06 and twice with dielectric-dependent PBE0, 6 runs (117 atoms): 210 to 465 s each on 16 vCPUs (AMD EPYC).", "melt and quench of the insulator on the channel with PET-MAD, 10 runs (307 atoms): 902 to 2,682 s each on 16 vCPUs (AMD EPYC, Intel Xeon).", "r²SCAN relaxation of the stack in the DFT code, 10 runs (397 atoms): 417 to 800 s each on 16 vCPUs (AMD EPYC, Intel Xeon)."]}